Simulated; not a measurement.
{"formula": "Y3Sb", "space_group": "P4_2/n", "property": "magnetic moments under pressure", "method": {"name": "r²SCAN+rVV10, from cells of slightly less and more volume with the shape and atoms relaxed, at 0 K", "program": "dft", "known_error": "In our tests of r²SCAN on three strongly magnetic metals, the net moment's fall with pressure was within 12% of the measured one in two of them, but three times too small in YFe₂, and in 29 crystals whose d ln m/d ln V was 1 or more, another meta-GGA found no magnetic order in half, and typically differed by a factor of two in the rest."}, "notes": ["The values leave out spin–orbit coupling."], "caution": "The crystal's structure or ground state is in some doubt; see the notes after the results.", "values": {"log_moment_slope_with_log_volume": 0.12, "hydrostatic_bulk_modulus_GPa": 59.3}, "structure": {"origin_choice": 2, "cell": {"a": 12.384, "c": 6.192}, "sites": [["Y", "8g", 0.0368, 0.5777, 0.23], ["Y", "8g", 0.1074, 0.2176, 0.0367], ["Y", "8g", 0.1404, 0.6674, 0.7139], ["Sb", "8g", 0.05, 0.2063, 0.5425]], "relaxed_in": "r²SCAN+rVV10", "starting_structure": "a calculated one from the Materials Project"}, "ground_state": {"method": "r²SCAN+rVV10", "program": "dft", "energy_above_hull_meV_per_atom": 11, "magnetic_order": "antiferromagnetic", "kind_of_order_is_decided_in_this_method": false}, "notes_on_the_results": {"notes": ["With 2% less and more volume (steps of 0.02 in ln V), and the shape and atoms relaxed, in the same magnetic order, the pressure changes by +1.23 and −1.14 GPa, which is a bulk modulus of 59.3 GPa. Each 1% of volume changes a by 0.32% and c by 0.36%.", "The integral of the spin density's size, which is 0.34 μB per atom, changes by −0.26% when squeezed and by +0.24% when stretched, so d ln m/d ln V is 0.12.", "The remaining notes are on the crystal's structure and ground state.", "The magnetic order is undecided, since the lowest states are too close to rank with confidence. DFT often gives a metal weak moments that the real one lacks, so this one's may not be real.", "In its magnetic order, a distortion shifts atoms by up to 0.02 Å, which is averaged out in the structure that is given."]}, "run_times": {"this_property": ["r²SCAN+rVV10 relaxation in a fixed cell, 7 runs (64 atoms, 45 k-points, spin-polarised): from 6.2 min (1 step) to 15 min (4 steps) on 16 vCPUs (AMD EPYC), summing to 82 min."]}}